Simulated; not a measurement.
{"formula": "Zr3Cu2Al4", "space_group": "C2/m", "property": "optical response and colour of a metal", "method": {"name": "r²SCAN", "program": "dft", "known_error": "In our tests on 21 metals, its reflectance near 633 nm missed the measured one by 4 percentage points in the median, but by 19 to 28 in copper, TiN and AuAl₂, and in an earlier test by 38 in VN."}, "notes": ["The spectrum is that of independent particles, without local fields or spin–orbit coupling. The free electrons' damping isn't calculated, but taken as 0.1 eV. The transitions between bands are smeared by 0.1 eV, and their lifetimes, which would smooth peaks and dips, are left out.", "A reflectance is a flat surface's at normal incidence, and the colour is that of its mirror reflection in daylight. They and ε are means over polarisations. The film is free-standing and has that mean ε, and the sunlight is AM1.5G. The sphere is far smaller than the wavelength, and a value for a range is a mean over photon energy.", "r²SCAN puts the filled d bands of Cu too high, so any transitions from them begin too low, in a true metal by some tenths of an eV.", "The lowest plasmon is taken as the first energy at which ε₁ rises through zero with an ε₂ under 2, or under 5 if that zero is sharp. The strongest peak of energy loss can lie far higher. Over 8 eV ε₁ often grazes zero, so the plasmon can be many eV wide, and another zero could have counted. Its energy hasn't been tested against measurement."], "values": {"unscreened_plasma_energy_of_free_electrons_eV": 3.43, "least_unscreened_plasma_energy_over_polarisations_eV": 2.63, "polarisation_of_plasmon_and_onset": "in the direction in which the crystal conducts best", "lowest_plasmon_eV": 15.96, "interband_onset_eV": null, "reflectance_percent": {"450 nm": 41, "550 nm": 47, "633 nm": 49, "650 nm": 49}, "permittivity_at_633_nm": {"ε1": 3.2, "ε2": 17}, "interband_ε2": {"0.5 eV": 38, "0.75 eV": 31, "1 eV": 28, "1.25 eV": 22, "1.5 eV": 20, "2 eV": 17, "3 eV": 12, "5 eV": 12}, "colour_CIELAB": {"L*": 74, "a*": 0, "b*": 6, "C*": 6}, "sunlight_absorbed_by_an_opaque_piece_percent": 49, "daylight_through_a_10_nm_film_percent": 29, "width_of_hyperbolic_range_eV": 0.0, "absorption_of_a_small_sphere_in_water_um2_per_um3": {"400 to 700 nm": 15, "700 to 1350 nm": 5.9}, "mean_interband_ε2_from_800_to_2500_nm": 27}, "structure": {"cell": {"a": 9.818, "b": 4.312, "c": 8.108, "beta": 115.61}, "sites": [["Zr", "2a", 0, 0, 0], ["Zr", "4i", 0.3422, 0, 0.3275], ["Cu", "4i", 0.3743, 0, 0.7062], ["Al", "4i", 0.0704, 0, 0.3946], ["Al", "4i", 0.2809, 0, 0.937]], "relaxed_in": "r²SCAN", "starting_structure": "a calculated one from the Alexandria database"}, "ground_state": {"method": "r²SCAN", "program": "dft", "energy_above_hull_meV_per_atom": 54, "magnetic_order": "none"}, "notes_on_the_results": {"notes": ["The free electrons' plasma energy is 3.43 eV (4.5 at 51° from a, 2.8 at 25° from c and 2.6 along b). The plasmon is given for light polarised in the direction in which the crystal conducts best. That polarisation's ε₁ first rises through zero at 1.44 eV, but with an ε₂ of 20 that is too damped to count as a plasmon. The lowest zero that is sharp, or has little loss, is the plasmon at 15.96 eV.", "Up to 8 eV, the mean ε₂ of the transitions between bands has a local peak of 16 at 4.3 eV. For light polarised in the direction in which the crystal conducts best, the ε₂ of the transitions between bands is already over 1 at 0.3 eV, the lowest energy that is looked at, so no onset is given. A clear window, in which it stays under 1 just above the plasmon, is looked for only where the plasmon lies under 5 eV.", "At 633 nm, by axis, ε is −2.8 + 18i at 46° from a, 5.7 + 17i at 20° from c and 6.5 + 17i along b. Depending on the polarisation, the reflectance runs from 46 to 55%, a contrast of 9 points.", "The absorption of a small sphere of it in water has no strong, clear peak between 0.5 and 5 eV, but rises to 43 μm² per μm³ by 5 eV. The sphere's plasmon needs ε₁ near −3.5 and a small ε₂.", "From 0.50 eV to 1.44 eV, ε₁ is negative for one polarisation and positive for another, and that is the widest of several such stretches. But to count as hyperbolic it has to be larger in size than ε₂ in both, and no such range is 0.05 eV wide. Within that stretch it comes nearest at 1.25 eV, where ε is −6.2 + 24i at 48° from a and 5.7 + 22i along b."]}, "run_times": {"this_property": ["r²SCAN single point with independent-particle optics (9 atoms, 400 k-points, 200-point k-mesh for the optics, 106 bands, k·p interpolation between the k-points): 70 s on 4 vCPUs (AMD EPYC)."]}}